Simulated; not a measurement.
{"formula": "ZnWO4", "space_group": "P2/c", "property": "point defect", "of": {"defect": "Cr on Zn's site"}, "method": {"name": "r²SCAN supercell at one k-point, searched from several starting structures in PBEsol, corrected for its size, and set against HSE06's band edges", "program": "VASP 6.6.1, with our DFT code for the band edges and the permittivity, and pydefect 0.10.1 for the correction", "known_error": "Twenty-nine levels of Ti to Cu, nearly all in tetrahedral semiconductors, were 0.2 eV from measured ones on average, but both in gaps of over 3.5 eV were 0.8 too high; formation energies were 0.5 eV off for Schottky and Frenkel pairs, nearly all in halides, and a like calculation of neutral oxygen vacancies was 0.8 eV off."}, "notes": ["Charges from +4 to −2 were calculated, in a supercell of 96 atoms whose images lie 11.0 Å apart. There, at one mean-value k-point, away from Γ, VASP relaxed 38 defect structures with PBEsol, and then, with r²SCAN, the best at each charge that the defect held. A relaxation stops, often at its first step in the second functional, once it is predicted to gain under 4 meV more in the first or 8 meV in the second, and that gain is counted. One that runs out of steps may have up to 50 meV left. The size correction (after Kumagai and Oba) uses a static permittivity of 14 to 22 by axis.", "The remaining notes are on the crystal's structure and ground state.", "In a wide-gap oxide of Ti, V, Nb, Ta, Mo or W, the gap in r²SCAN is typically 0 to 15% below the measured edge of absorption, by our tests."], "caution": "Some of these results are doubtful; see the notes after them.", "structure": {"cell": {"a": 4.675, "b": 5.725, "c": 4.912, "beta": 90.56}, "sites": [["Zn", "2e", 0, 0.1795, 0.25], ["W", "2f", 0.5, 0.683, 0.25], ["O", "4g", 0.2438, 0.124, 0.5969], ["O", "4g", 0.2832, 0.394, 0.0635]], "relaxed_in": "r²SCAN", "starting_structure": "a measured one from the Crystallography Open Database"}, "values": {"host_band_gap_eV": 4.39, "stable_charges": [4, 3, 2, 1, 0], "further_charges_may_be_stable": true, "transition_levels": [{"charges": "+4/+3", "above_valence_band_eV": 0.48, "below_conduction_band_eV": 3.9}, {"charges": "+3/+2", "above_valence_band_eV": 0.86, "below_conduction_band_eV": 3.53}, {"charges": "+2/+1", "above_valence_band_eV": 1.26, "below_conduction_band_eV": 3.13}, {"charges": "+1/0", "above_valence_band_eV": 3.73, "below_conduction_band_eV": 0.66}], "formation_energy_with_fermi_level_at_valence_band_top_eV": {"+4": -5.7, "+3": -5.22, "+2": -4.36, "+1": -3.1, "0": 0.63}, "formation_energy_with_fermi_level_in_mid_gap_eV": -0.91, "growth_for_these_energies": {"favours_the_defect": "most", "chemical_potentials_from_elements_at_0_K_eV": {"Cr": -1.6, "Zn": -0.31}, "in_equilibrium_with": ["solid W₁₈O₄₉ from the Materials Project", "solid ZnCr₂O₄ from the Materials Project", "solid Zn₂W₃O₈ from our own calculations"]}, "unpaired_electrons": {"+4": 0, "+3": 1, "+2": 2, "+1": 3, "0": 4}, "capture_of_a_carrier": {"charge_before": 2, "captures": "electron", "zero_phonon_line_eV": 3.13, "relaxation_energy_eV": 0.84, "mean_phonon_energy_meV": 76, "huang_rhys_factor": 11.1, "classical_barrier_to_nonradiative_capture_eV": 1.56, "emission_peak_if_radiative_eV": 2.29, "emission_width_at_300_K_eV": 0.63}}, "ground_state": {"method": "r²SCAN", "program": "our DFT code", "energy_above_hull_meV_per_atom": 0, "magnetic_order": "none"}, "notes_on_the_results": {"notes": ["Aligned by the mean electrostatic potential, HSE06's valence-band top lies 0.80 eV below r²SCAN's, and its conduction-band bottom 0.41 eV above r²SCAN's, whose gap is 3.18 eV with the supercell's settings. These values leave out spin–orbit coupling, which hardly changes the ground state's gap. Unless it is said below, a deep level stays put while those edges move, so its depth changes by that edge's shift.", "It isn't clear whether one of its orbitals shifts with a band edge from r²SCAN to HSE06, which leaves its acceptor level (between 4.08 and 4.39 eV above the valence-band top) unsettled.", "At a charge of +4, it has 6 O at 1.68 to 2.05 Å, where Zn had 6 O at 2.03 to 2.21 Å. At a charge of +3, with one unpaired electron and 79% of the atoms' spin on one Cr, it has 6 O at 1.72 to 2.07 Å, where Zn had 6 O at 2.03 to 2.21 Å. At a charge of +2, with two unpaired electrons and 86% of the atoms' spin on one Cr, it has 6 O at 1.85 to 2.04 Å, where Zn had 6 O at 2.03 to 2.21 Å. At a charge of +1, with three unpaired electrons and 94% of the atoms' spin on one Cr, it has 6 O at 1.97 to 2.02 Å, where Zn had 6 O at 2.03 to 2.21 Å. At a charge of 0, with four unpaired electrons and 76% of the atoms' spin on one Cr, it has 6 O at 1.98 to 2.07 Å, where Zn had 6 O at 2.03 to 2.21 Å.", "At a charge of +2 the defect can capture an electron from the conduction-band bottom, which frees 3.13 eV. The atoms then move, by 1.7 amu^½ Å in mass-weighted distance, and give 0.84 eV to phonons, so the emission peaks at 2.29 eV. Of that relaxation, 0.25 eV is the correction for the cell's size, mostly for the ions' polarisation beyond it. The motion and its forces are only those within the cell. By the forces that set off that motion, the phonons' mean energy is 76 meV, and so the Huang–Rhys factor is 11. That makes the band 0.59 eV wide at half its height in the cold, and 0.63 eV at 300 K. The two states' parabolas cross 1.6 eV up, which is the classical barrier to capture without light. Any error in HSE06's gap passes into these energies. Stiff modes rule the phonons' mean energy, so the Huang–Rhys factor is a lower bound. This isn't the light of a transition within Cr's own d or f shells, which wasn't calculated. In our tests in GaN, this method's emission peaks were 0.15 to 0.9 eV too low.", "At a charge of +2 at least one starting structure didn't settle, or rearranged the whole cell, and is left out. Where Cr has a partly filled d or f shell, its levels are less sure, since r²SCAN misplaces such a shell.", "The energy at a charge of −1 turns on whether one of its orbitals shifts with a band edge from r²SCAN to HSE06, so neither that nor its levels are settled. Whether a charge more negative than 0 is stable isn't known, since that turns on an energy that this method can't give.", "These numbers aren't settled, and are only for information. With the Fermi level at the valence-band top, the formation energy came out at 4.71 eV at a charge of −1 and 11.07 eV at −2. Counted from the valence-band top, the runs put the level (0/−1) at 4.08 eV.", "O₂ is taken as no richer than at 1000 K and 1 bar, and all else is at 0 K. With the Fermi level less than 3.10 eV above the valence-band top its energy is below zero, so it would form until it had pushed the Fermi level back.", "The size correction reaches 1.9 eV, so the energy at a charge of +4 is less sure. The level (+4/+3) lies inside r²SCAN's own valence band, and would leave the gap if it moved with that edge to HSE06's. By this method, the last hole at a charge of +4 is bound hardly more deeply, if at all, than one that traps itself in the perfect crystal, which gains 0.41 eV with its self-interaction avoided. So it may belong or pass to the host, and that charge may not be stable. Only the nearest neighbours are listed, so longer bonds may be left out. In such a compound of W, HSE06's gap may be too wide as well as too narrow, and the levels' depths err with it. The edges' error also passes into the formation energies of charged states, and of those with a shallow or localised carrier.", "The remaining notes are on the crystal's structure and ground state.", "Learned potentials relaxed some other structures of this formula and put them higher, and DFT didn't calculate them, so one may still be lower."]}, "run_times": {"this_property": ["Our DFT code, r²SCAN single point (12 atoms, 72 k-points): 9 s on 4 vCPUs (Intel Xeon Platinum 8259CL).", "Our DFT code, HSE06 single point with band energies (12 atoms, 48 k-points, bands at 5 k-points): 36 s on 16 vCPUs (AMD EPYC).", "Our DFT code, r²SCAN single point with band energies (12 atoms, 160 k-points, bands at 4 k-points): 10 s on 4 vCPUs (Intel Xeon 6975P-C).", "Our DFT code, r²SCAN DFPT Γ-point phonons, permittivity and Born charges with their ground state (12 atoms, 72 k-points, further k-points of its own for the field's response): 55 s on 4 vCPUs (Intel Xeon 6975P-C).", "pydefect, finite-size charge corrections, 36 runs: 2 to 3 s each on 4 vCPUs (AMD EPYC), summing to 84 s.", "Its runs, timed or not, include those on the perfect crystal, and any on an element, but not those behind its hull of competing phases."]}}